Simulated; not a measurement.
{"formula": "Gd3OSF5", "space_group": "Pm", "property": "magnetic ground state among collinear orders", "method": {"name": "r²SCAN", "program": "dft", "known_error": "On compounds whose moments are Gd's in our tests, it told rightly whether a magnet has a net moment or is an antiferromagnet in 74 of 88, and gave a net moment to 14 of the 68 antiferromagnets. Its competing phases and elements may have used any of our builds. Put on one zero, their energies agreed within 0.13 meV per atom in nine of ten, but about one magnetic run in fifty ended in another state."}, "notes": ["The moments are spins alone, and a site's is that within a sphere whose radius is about 0.4 of its atom's shortest bond.", "A label such as Gd1 counts that element's sites, in the structure's order.", "The gap of a halide in r²SCAN is typically 25 to 35% too narrow, by our tests."], "caution": "Some of these results are doubtful; see the notes after them.", "structure": {"cell": {"a": 9.454, "b": 3.724, "c": 9.509, "beta": 119.56}, "sites": [["Gd", "1a", 0, 0, 0], ["Gd", "1a", 0.1671, 0, 0.6868], ["Gd", "1a", 0.4516, 0, 0.1384], ["Gd", "1b", 0.2725, 0.5, 0.3755], ["Gd", "1b", 0.5725, 0.5, 0.868], ["Gd", "1b", 0.7455, 0.5, 0.5573], ["O", "1a", 0.251, 0, 0.2196], ["O", "1a", 0.4321, 0, 0.8842], ["S", "1a", 0.539, 0, 0.6039], ["S", "1b", 0.1952, 0.5, 0.9337], ["F", "1a", 0.1429, 0, 0.4336], ["F", "1a", 0.7102, 0, 0.3917], ["F", "1a", 0.7551, 0, 0.9977], ["F", "1a", 0.9152, 0, 0.7054], ["F", "1b", 0.0123, 0.5, 0.1534], ["F", "1b", 0.2983, 0.5, 0.6458], ["F", "1b", 0.4906, 0.5, 0.3184], ["F", "1b", 0.5969, 0.5, 0.1224], ["F", "1b", 0.8235, 0.5, 0.8397], ["F", "1b", 0.9892, 0.5, 0.5559]], "relaxed_in": "r²SCAN", "starting_structure": "a calculated one from the Materials Project"}, "values": {"magnetic_order": "antiferromagnetic", "kind_of_order_is_decided_in_this_method": false, "net_moment_μB_per_formula_unit": 0.0, "site_moments_μB": {"Gd1": [6.86, -6.86], "Gd2": [6.86, -6.86], "Gd3": [6.88, -6.88], "Gd4": [6.88, -6.88], "Gd5": [6.88, -6.88], "Gd6": [6.88, -6.88]}, "list_of_orders": [{"order": "the ground state's order (spins opposed in half of the Gd1–Gd4 pairs at 3.71 Å, all of the Gd4–Gd6 pairs at 3.92 Å, none of the Gd2–Gd3 pairs at 5.31 Å, all of the Gd1–Gd2 pairs at 5.47 Å and all of the Gd4–Gd5 pairs at 5.54 Å)", "energy_meV_per_magnetic_atom": -1.0}, {"order": "spins opposed in all of the Gd1–Gd4 pairs at 3.71 Å, all of the Gd4–Gd6 pairs at 3.92 Å, all of the Gd2–Gd3 pairs at 5.31 Å, none of the Gd1–Gd2 pairs at 5.47 Å and none of the Gd4–Gd5 pairs at 5.54 Å", "energy_meV_per_magnetic_atom": -0.8}, {"order": "spins opposed in all of the Gd1–Gd4 pairs at 3.71 Å, none of the Gd4–Gd6 pairs at 3.92 Å, all of the Gd2–Gd3 pairs at 5.31 Å, none of the Gd1–Gd2 pairs at 5.47 Å and none of the Gd4–Gd5 pairs at 5.54 Å", "energy_meV_per_magnetic_atom": -0.7}, {"order": "parallel spins", "energy_meV_per_magnetic_atom": 0}]}, "ground_state": {"method": "r²SCAN", "program": "dft", "energy_above_hull_meV_per_atom": 1}, "notes_on_the_results": {"notes": ["By their coarse meshes of k-points, the list's energies can be several meV off.", "The magnetic order is undecided, since the lowest states are too close to rank with confidence. One of them has a net moment of 7.0 μB per formula unit, and the values are for another. Spins are opposed in half of the Gd1–Gd4 pairs at 3.71 Å and in all of the Gd1–Gd1 pairs at 3.72 Å. The pairs that S bridges at over 140° are Gd–S–Gd at 5.47 Å (141°), all opposed.", "This is the lowest state found from 43 collinear starts. The list's distances and energies, per Gd, are from rougher runs with fewer k-points, on the structure relaxed from parallel spins. With the full k-points, and relaxed only where that promised a gain, this state lies 1.0 meV per Gd below parallel spins. Relaxing this order promised next to no gain, so its structure is the one to which the parallel start relaxed. The gap depends on the order: in r²SCAN and on the same k-points, another state, with a net moment of 7.0 μB per formula unit, has a gap that is 0.07 eV narrower. The list leaves out further states, from −0.7 up."]}}